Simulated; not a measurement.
{"formula": "Ba2Au3Sn", "space_group": "Pmm2", "property": "Bader charges", "method": {"name": "r²SCAN, with Bader's analysis of the density", "program": "our DFT code", "known_error": "In our tests on over 100 crystals, our DFT code's and VASP's mean charges of an element differed by 0.01 e in the median, and by about 0.3 e at most, in perchlorates, where our DFT code's match a calculation with all the electrons."}, "notes": ["Sites are numbered by element in the order of the structure's list, and are given only where an element's atoms differ by 0.05 e or more.", "A Bader charge is not an oxidation state: in a salt it's usually smaller, and in an alloy it also counts how the atoms share the space.", "Our own script averages the atoms' charges, and gives any maximum of the density on a bond between two like atoms of a non-metal or metalloid to those atoms.", "Electrons between the atoms, as in an electride, count as an atom's unless the density has a maximum there.", "The values leave out spin–orbit coupling."], "values": {"mean_charges_e": {"Ba": 1.34, "Au": -0.83, "Sn": -0.2}, "charges_of_unlike_sites_e": {"Au1": -0.74, "Au2": -0.89, "Au3": -0.86}, "mean_basin_volumes_Å3": {"Ba": 26.8, "Au": 30.8, "Sn": 30.9}}, "structure": {"cell": {"a": 4.268, "b": 4.916, "c": 8.425}, "sites": [["Ba", "1a", 0, 0, 0], ["Ba", "1b", 0, 0.5, 0.465], ["Au", "1c", 0.5, 0, 0.3208], ["Au", "1c", 0.5, 0, 0.6615], ["Au", "1d", 0.5, 0.5, 0.1394], ["Sn", "1d", 0.5, 0.5, 0.8034]], "relaxed_in": "r²SCAN", "starting_structure": "a calculated one from the Alexandria database"}, "ground_state": {"method": "r²SCAN", "program": "our DFT code", "energy_above_hull_meV_per_atom": 42, "magnetic_order": "none"}, "run_times": {"this_property": ["Our DFT code, r²SCAN single point with Bader charges (6 atoms, 500 k-points): 27 s on 4 vCPUs (AMD EPYC)."]}}